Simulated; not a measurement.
{"series": "Ag in the voids of amorphous conductors", "what_changes": "the host", "about": "These values are gathered from the members' own records, and the series may have further members that aren't given here. A pair of members is compared in the methods that have both. The methods disagree on it if two put it in opposite orders, each by more than any stated margin, and it's otherwise too close to tell if one is within that margin. Signs are counted likewise. A percentage is null where the mean size is within the margin. Agreement between methods doesn't show that they're right.", "quantities": [{"quantity": "the mean solution energy of an extra atom that was put into a void, against its element, in eV", "methods_and_checks": [{"for": ["amorphous Al₆₀Ti₄₀", "amorphous Co₅₀Ta₅₀", "amorphous Co₅₀Ti₅₀", "amorphous Co₅₀Zr₅₀", "amorphous Co₅₅W₄₅", "amorphous Cu₅₀Ta₅₀", "amorphous Cu₅₀Zr₅₀", "amorphous Ir₄₅Ta₅₅", "amorphous Ni₅₀Ta₅₀", "amorphous Ni₅₀Zr₅₀", "amorphous Ni₅₅W₄₅", "amorphous Ni₆₀Nb₄₀", "amorphous Ru₅₀Ta₅₀", "amorphous Ru₅₀Ti₅₀", "amorphous Ru₅₀Zr₅₀", "amorphous Ru₇₀Ta₃₀", "amorphous Ti₆₀Ni₄₀"], "about": "Plane-wave PAW DFT, on paths that a learned potential proposed, in cells of 100 to 120 atoms that learned potentials quenched. The other methods are single points on them, and PBEsol's and RPBE's are scaled to their own volumes. This missed its check. In 16 scored cases in glasses of metals alone, the main method's mean barrier was on average 48% from the measured activation energy of diffusion (Hahn et al., 1987; Dörner and Mehrer, 1991; Sharma et al., 1994; Faupel et al., 2003; Rigoni et al., 2024), and too low in all, where our mark was 20%. So these single hops' barriers and rates shouldn't be taken for those of long-range diffusion. Changes between guests in one glass were off by a mean of 0.18 eV, or 65% of their measured size, and 8 of the 8 over 0.3 eV had the right sign. Ag's mean barrier in CuZr was 32% over a doubtful measurement that we had set aside beforehand. No solution energy was checked. Sites differ, so in nitrides and carbides a case's mean solution energy has a standard error of about 0.24 eV (34% of its typical size), and its mean barrier one of 0.23 eV (18%). In other hosts those are 0.16 eV (26%) and 0.18 eV (16%)."}, {"for": ["amorphous Co₂₀Fe₆₀B₂₀", "amorphous Co₆₉W₁₄P₁₇", "amorphous Ni₈₀P₂₀", "amorphous Pd₈₀Si₂₀", "amorphous Ru₇₂B₂₈", "amorphous Ru₈₀P₂₀"], "about": "Plane-wave PAW DFT, on paths that a learned potential proposed, in cells of 100 to 120 atoms that learned potentials quenched. The other methods are single points on them, and PBEsol's and RPBE's are scaled to their own volumes. This missed its check. In 16 scored cases in Pd–Cu–Si and Fe–Ni–B glasses, the main method's mean barrier was on average 58% from the measured activation energy of diffusion (as tabulated by Faupel et al., Rev. Mod. Phys., 2003), and too low in all, where our mark was 25%. So these single hops' barriers and rates shouldn't be taken for those of long-range diffusion. Changes between guests in one glass were off by a mean of 0.84 eV, or 95% of their measured size, and 29 of the 45 over 0.3 eV had the right sign. No solution energy was checked. Sites differ, so in nitrides and carbides a case's mean solution energy has a standard error of about 0.24 eV (34% of its typical size), and its mean barrier one of 0.23 eV (18%). In other hosts those are 0.16 eV (26%) and 0.18 eV (16%)."}, {"for": ["amorphous Hf₄₁Si₁₁N₄₈", "amorphous MoN", "amorphous Mo₂C", "amorphous Mo₃₆Si₁₈N₄₆", "amorphous NbN", "amorphous Ru₃₇Ta₃₇N₂₆", "amorphous Ru₄₆W₂₈N₂₆", "amorphous TaB₂", "amorphous TaC", "amorphous TaN", "amorphous Ta₂N", "amorphous Ta₃₆Si₁₄N₅₀", "amorphous Ta₃₉Al₁₄N₄₇", "amorphous Ta₄N", "amorphous Ta₄N₅", "amorphous Ta₄₀W₃₅Si₂₅", "amorphous Ta₅₀C₂₅N₂₅", "amorphous Ta₅₀N₃₂O₁₈", "amorphous Ta₅₀Si₂₀N₃₀", "amorphous Ta₇₅Si₂₅", "amorphous TiB₂", "amorphous TiN", "amorphous TiSi", "amorphous Ti₃₅Al₁₅N₅₀", "amorphous Ti₃₅Si₂₂N₄₃", "amorphous Ti₃₇Al₂₇C₃₆", "amorphous Ti₃₈B₂₅N₃₇", "amorphous Ti₄₂C₁₇N₄₁", "amorphous Ti₄₂Si₈N₅₀", "amorphous Ti₄₇N₃₃O₂₀", "amorphous VN", "amorphous WN", "amorphous WSi₂", "amorphous W₂C", "amorphous W₂N", "amorphous W₃₆Si₁₄N₅₀", "amorphous W₃₉Si₂₃N₃₈", "amorphous W₄N", "amorphous W₅₀Si₂₀N₃₀", "amorphous W₆₄B₂₀N₁₆", "amorphous ZrB₂", "amorphous Zr₄₁Si₁₁N₄₈"], "about": "Plane-wave PAW DFT, on paths that a learned potential proposed, in cells of 100 to 120 atoms that learned potentials quenched. The other methods are single points on them, and PBEsol's and RPBE's are scaled to their own volumes. This missed its check. It rests on three loose measurements of Cu's activation energy, with a mark of 25% on average. The last probably includes the energy of solution, and our mean top over the element is 58% under it. We found no value that we could use for amorphous Ta–N, Ta–Si–N, Ti–Si–N, W–N or a carbide. In 32 scored cases in metallic glasses the same barrier was on average 53% off, and too low in all. So these single hops' barriers and rates shouldn't be taken for those of long-range diffusion. No solution energy was checked. Sites differ, so in nitrides and carbides a case's mean solution energy has a standard error of about 0.24 eV (34% of its typical size), and its mean barrier one of 0.23 eV (18%). In other hosts those are 0.16 eV (26%) and 0.18 eV (16%)."}], "members": [{"member": "amorphous Al₆₀Ti₄₀"}, {"member": "amorphous Co₂₀Fe₆₀B₂₀"}, {"member": "amorphous Co₅₀Ta₅₀"}, {"member": "amorphous Co₅₀Ti₅₀"}, {"member": "amorphous Co₅₀Zr₅₀"}, {"member": "amorphous Co₅₅W₄₅"}, {"member": "amorphous Co₆₉W₁₄P₁₇"}, {"member": "amorphous Cu₅₀Ta₅₀", "note": "In 5 of 6 places it took a host atom's site.", "r²SCAN": 1.11, "PBEsol": 1.0, "RPBE": 1.09}, {"member": "amorphous Cu₅₀Zr₅₀", "note": "In 3 of 6 places it took a host atom's site. Its record has doubts on 2 of 6 places.", "r²SCAN": 0.51, "PBEsol": 0.49, "RPBE": 0.52}, {"member": "amorphous Hf₄₁Si₁₁N₄₈", "note": "In 1 of 6 places it took a host atom's site.", "r²SCAN": 1.08, "PBEsol": 0.79, "RPBE": 1.16}, {"member": "amorphous Ir₄₅Ta₅₅", "note": "In 2 of 6 places it took a host atom's site. Its record has doubts on 1 of 6 places.", "r²SCAN": 1.27, "PBEsol": 0.98, "RPBE": 1.19}, {"member": "amorphous MoN", "note": "Its record has doubts on 1 of 6 places.", "r²SCAN": 1.49, "PBEsol": 1.16, "RPBE": 1.73}, {"member": "amorphous Mo₂C", "note": "In 3 of 6 places it took a host atom's site. Its record has doubts on 1 of 6 places.", "r²SCAN": 2.28, "PBEsol": 2.07, "RPBE": 2.29}, {"member": "amorphous Mo₃₆Si₁₈N₄₆"}, {"member": "amorphous NbN", "note": "In 1 of 6 places it took a host atom's site. Its record has doubts on 3 of 6 places.", "PBEsol": 1.2, "RPBE": 1.67}, {"member": "amorphous Ni₅₀Ta₅₀", "note": "In 6 of 6 places it took a host atom's site.", "PBEsol": 1.44, "RPBE": 1.53}, {"member": "amorphous Ni₅₀Zr₅₀", "note": "In 4 of 6 places it took a host atom's site.", "r²SCAN": 0.39, "PBEsol": 0.28, "RPBE": 0.4}, {"member": "amorphous Ni₅₅W₄₅", "note": "In 6 of 6 places it took a host atom's site. Its record has doubts on 1 of 6 places.", "PBEsol": 1.39}, {"member": "amorphous Ni₆₀Nb₄₀", "note": "In 5 of 6 places it took a host atom's site. Its record has doubts on 1 of 6 places.", "PBEsol": 1.31}, {"member": "amorphous Ni₈₀P₂₀"}, {"member": "amorphous Pd₈₀Si₂₀", "note": "In 2 of 6 places it took a host atom's site.", "r²SCAN": 0.54, "PBEsol": 0.52, "RPBE": 0.54}, {"member": "amorphous Ru₃₇Ta₃₇N₂₆", "note": "In 1 of 6 places it took a host atom's site.", "r²SCAN": 2.36, "PBEsol": 2.04, "RPBE": 2.33}, {"member": "amorphous Ru₄₆W₂₈N₂₆", "note": "In 1 of 6 places it took a host atom's site. Its record has doubts on 1 of 6 places.", "r²SCAN": 1.22, "PBEsol": 1.04, "RPBE": 1.3}, {"member": "amorphous Ru₅₀Ta₅₀", "note": "In 3 of 6 places it took a host atom's site. Its record has doubts on 1 of 6 places.", "r²SCAN": 1.57, "PBEsol": 1.37, "RPBE": 1.49}, {"member": "amorphous Ru₅₀Ti₅₀", "note": "5 of 6 places gave a value. In 3 of 6 places it took a host atom's site. Its record has doubts on 1 of 6 places.", "r²SCAN": 1.12, "PBEsol": 0.83, "RPBE": 1.03}, {"member": "amorphous Ru₅₀Zr₅₀", "note": "In 1 of 6 places it took a host atom's site.", "r²SCAN": 0.53, "PBEsol": 0.34, "RPBE": 0.49}, {"member": "amorphous Ru₇₀Ta₃₀", "note": "In 3 of 6 places it took a host atom's site.", "PBEsol": 1.15}, {"member": "amorphous Ru₇₂B₂₈", "note": "In 4 of 6 places it took a host atom's site.", "r²SCAN": 2.29, "PBEsol": 2.22, "RPBE": 2.23}, {"member": "amorphous Ru₈₀P₂₀", "note": "In 2 of 6 places it took a host atom's site.", "r²SCAN": 1.85, "RPBE": 1.75}, {"member": "amorphous TaB₂", "note": "In 2 of 6 places it took a host atom's site. Its record has doubts on 2 of 6 places.", "PBEsol": 2.57, "RPBE": 2.89}, {"member": "amorphous TaC", "note": "Its record has doubts on 3 of 6 places.", "r²SCAN": 1.08, "PBEsol": 0.59, "RPBE": 1.09}, {"member": "amorphous TaN", "note": "In 1 of 6 places it took a host atom's site. Its record has doubts on 2 of 6 places.", "r²SCAN": 1.61, "PBEsol": 1.37, "RPBE": 1.69}, {"member": "amorphous Ta₂N", "note": "In 2 of 6 places it took a host atom's site. Its record has doubts on 4 of 6 places.", "r²SCAN": 1.3, "PBEsol": 0.96, "RPBE": 1.27}, {"member": "amorphous Ta₃₆Si₁₄N₅₀", "note": "Its record has doubts on 4 of 6 places.", "PBEsol": 1.32, "RPBE": 1.72}, {"member": "amorphous Ta₃₉Al₁₄N₄₇", "note": "Its record has doubts on 2 of 6 places.", "r²SCAN": 2.37, "RPBE": 2.32}, {"member": "amorphous Ta₄N", "note": "In 2 of 6 places it took a host atom's site. Its record has doubts on 1 of 6 places.", "r²SCAN": 0.63, "PBEsol": 0.46, "RPBE": 0.69}, {"member": "amorphous Ta₄N₅", "note": "Its record has doubts on 2 of 6 places.", "r²SCAN": 1.32, "PBEsol": 1.06, "RPBE": 1.47}, {"member": "amorphous Ta₄₀W₃₅Si₂₅", "note": "In 3 of 6 places it took a host atom's site. Its record has doubts on 1 of 6 places.", "r²SCAN": 1.87, "PBEsol": 1.61, "RPBE": 1.84}, {"member": "amorphous Ta₅₀C₂₅N₂₅", "note": "In 1 of 6 places it took a host atom's site. Its record has doubts on 2 of 6 places.", "PBEsol": 1.41, "RPBE": 1.75}, {"member": "amorphous Ta₅₀N₃₂O₁₈", "note": "Its record has doubts on 2 of 6 places.", "PBEsol": 1.78, "RPBE": 2.13}, {"member": "amorphous Ta₅₀Si₂₀N₃₀", "note": "In 3 of 6 places it took a host atom's site. Its record has doubts on 2 of 6 places.", "r²SCAN": 1.24, "PBEsol": 1.02, "RPBE": 1.25}, {"member": "amorphous Ta₇₅Si₂₅", "note": "In 2 of 6 places it took a host atom's site. Its record has doubts on 2 of 6 places.", "r²SCAN": 2.4, "PBEsol": 2.16, "RPBE": 2.28}, {"member": "amorphous TiB₂", "note": "In 3 of 6 places it took a host atom's site. Its record has doubts on 3 of 6 places.", "PBEsol": 1.03, "RPBE": 1.32}, {"member": "amorphous TiN", "note": "In 2 of 4 places it took a host atom's site. Its record has doubts on 2 of 4 places.", "r²SCAN": 2.03, "PBEsol": 1.71}, {"member": "amorphous TiSi", "note": "In 1 of 6 places it took a host atom's site. Its record has doubts on 1 of 6 places.", "r²SCAN": 1.24, "PBEsol": 1.08, "RPBE": 1.19}, {"member": "amorphous Ti₃₅Al₁₅N₅₀", "r²SCAN": 1.87, "PBEsol": 1.49}, {"member": "amorphous Ti₃₅Si₂₂N₄₃"}, {"member": "amorphous Ti₃₇Al₂₇C₃₆", "note": "In 4 of 6 places it took a host atom's site. Its record has doubts on 1 of 6 places.", "r²SCAN": 0.89, "PBEsol": 0.6, "RPBE": 0.85}, {"member": "amorphous Ti₃₈B₂₅N₃₇", "note": "In 1 of 6 places it took a host atom's site.", "r²SCAN": 1.67, "PBEsol": 1.2, "RPBE": 1.73}, {"member": "amorphous Ti₄₂C₁₇N₄₁", "note": "Its record has doubts on 1 of 6 places.", "r²SCAN": 1.47, "PBEsol": 1.25, "RPBE": 1.67}, {"member": "amorphous Ti₄₂Si₈N₅₀", "note": "Its record has doubts on 2 of 6 places.", "r²SCAN": 0.94, "PBEsol": 0.79, "RPBE": 1.12}, {"member": "amorphous Ti₄₇N₃₃O₂₀", "note": "Its record has doubts on 1 of 6 places.", "PBEsol": 2.23, "RPBE": 2.65}, {"member": "amorphous Ti₆₀Ni₄₀"}, {"member": "amorphous VN"}, {"member": "amorphous WN", "note": "Its record has doubts on 3 of 6 places.", "r²SCAN": 1.87, "PBEsol": 1.57, "RPBE": 2.06}, {"member": "amorphous WSi₂", "note": "In 2 of 6 places it took a host atom's site. Its record has doubts on 1 of 6 places.", "r²SCAN": 0.85, "PBEsol": 0.52, "RPBE": 0.74}, {"member": "amorphous W₂C", "note": "In 1 of 6 places it took a host atom's site. Its record has doubts on 2 of 6 places.", "r²SCAN": 2.55, "RPBE": 2.52}, {"member": "amorphous W₂N", "note": "Its record has doubts on 3 of 6 places.", "r²SCAN": 1.22, "PBEsol": 1.0, "RPBE": 1.28}, {"member": "amorphous W₃₆Si₁₄N₅₀", "PBEsol": 0.98, "RPBE": 1.33}, {"member": "amorphous W₃₉Si₂₃N₃₈", "note": "Its record has doubts on 2 of 6 places.", "PBEsol": 0.42, "RPBE": 0.86}, {"member": "amorphous W₄N", "note": "Its record has doubts on 1 of 6 places.", "PBEsol": 1.59}, {"member": "amorphous W₅₀Si₂₀N₃₀"}, {"member": "amorphous W₆₄B₂₀N₁₆", "note": "In 2 of 6 places it took a host atom's site. Its record has doubts on 3 of 6 places.", "r²SCAN": 2.04, "PBEsol": 1.79, "RPBE": 1.98}, {"member": "amorphous ZrB₂", "note": "In 2 of 6 places it took a host atom's site.", "r²SCAN": 1.27, "PBEsol": 1.03, "RPBE": 1.27}, {"member": "amorphous Zr₄₁Si₁₁N₄₈", "r²SCAN": 1.18, "PBEsol": 0.87, "RPBE": 1.25}]}, {"quantity": "the mean barrier of the lowest single hop that was found from where it came to rest, in eV", "methods_and_checks": [{"for": ["amorphous Al₆₀Ti₄₀", "amorphous Co₅₀Ta₅₀", "amorphous Co₅₀Ti₅₀", "amorphous Co₅₀Zr₅₀", "amorphous Co₅₅W₄₅", "amorphous Cu₅₀Ta₅₀", "amorphous Cu₅₀Zr₅₀", "amorphous Ir₄₅Ta₅₅", "amorphous Ni₅₀Ta₅₀", "amorphous Ni₅₀Zr₅₀", "amorphous Ni₅₅W₄₅", "amorphous Ni₆₀Nb₄₀", "amorphous Ru₅₀Ta₅₀", "amorphous Ru₅₀Ti₅₀", "amorphous Ru₅₀Zr₅₀", "amorphous Ru₇₀Ta₃₀", "amorphous Ti₆₀Ni₄₀"], "about": "Plane-wave PAW DFT, on paths that a learned potential proposed, in cells of 100 to 120 atoms that learned potentials quenched. The other methods are single points on them, and PBEsol's and RPBE's are scaled to their own volumes. This missed its check. In 16 scored cases in glasses of metals alone, the main method's mean barrier was on average 48% from the measured activation energy of diffusion (Hahn et al., 1987; Dörner and Mehrer, 1991; Sharma et al., 1994; Faupel et al., 2003; Rigoni et al., 2024), and too low in all, where our mark was 20%. So these single hops' barriers and rates shouldn't be taken for those of long-range diffusion. Changes between guests in one glass were off by a mean of 0.18 eV, or 65% of their measured size, and 8 of the 8 over 0.3 eV had the right sign. Ag's mean barrier in CuZr was 32% over a doubtful measurement that we had set aside beforehand. No solution energy was checked. Sites differ, so in nitrides and carbides a case's mean solution energy has a standard error of about 0.24 eV (34% of its typical size), and its mean barrier one of 0.23 eV (18%). In other hosts those are 0.16 eV (26%) and 0.18 eV (16%)."}, {"for": ["amorphous Co₂₀Fe₆₀B₂₀", "amorphous Co₆₉W₁₄P₁₇", "amorphous Ni₈₀P₂₀", "amorphous Pd₈₀Si₂₀", "amorphous Ru₇₂B₂₈", "amorphous Ru₈₀P₂₀"], "about": "Plane-wave PAW DFT, on paths that a learned potential proposed, in cells of 100 to 120 atoms that learned potentials quenched. The other methods are single points on them, and PBEsol's and RPBE's are scaled to their own volumes. This missed its check. In 16 scored cases in Pd–Cu–Si and Fe–Ni–B glasses, the main method's mean barrier was on average 58% from the measured activation energy of diffusion (as tabulated by Faupel et al., Rev. Mod. Phys., 2003), and too low in all, where our mark was 25%. So these single hops' barriers and rates shouldn't be taken for those of long-range diffusion. Changes between guests in one glass were off by a mean of 0.84 eV, or 95% of their measured size, and 29 of the 45 over 0.3 eV had the right sign. No solution energy was checked. Sites differ, so in nitrides and carbides a case's mean solution energy has a standard error of about 0.24 eV (34% of its typical size), and its mean barrier one of 0.23 eV (18%). In other hosts those are 0.16 eV (26%) and 0.18 eV (16%)."}, {"for": ["amorphous Hf₄₁Si₁₁N₄₈", "amorphous MoN", "amorphous Mo₂C", "amorphous Mo₃₆Si₁₈N₄₆", "amorphous NbN", "amorphous Ru₃₇Ta₃₇N₂₆", "amorphous Ru₄₆W₂₈N₂₆", "amorphous TaB₂", "amorphous TaC", "amorphous TaN", "amorphous Ta₂N", "amorphous Ta₃₆Si₁₄N₅₀", "amorphous Ta₃₉Al₁₄N₄₇", "amorphous Ta₄N", "amorphous Ta₄N₅", "amorphous Ta₄₀W₃₅Si₂₅", "amorphous Ta₅₀C₂₅N₂₅", "amorphous Ta₅₀N₃₂O₁₈", "amorphous Ta₅₀Si₂₀N₃₀", "amorphous Ta₇₅Si₂₅", "amorphous TiB₂", "amorphous TiN", "amorphous TiSi", "amorphous Ti₃₅Al₁₅N₅₀", "amorphous Ti₃₅Si₂₂N₄₃", "amorphous Ti₃₇Al₂₇C₃₆", "amorphous Ti₃₈B₂₅N₃₇", "amorphous Ti₄₂C₁₇N₄₁", "amorphous Ti₄₂Si₈N₅₀", "amorphous Ti₄₇N₃₃O₂₀", "amorphous VN", "amorphous WN", "amorphous WSi₂", "amorphous W₂C", "amorphous W₂N", "amorphous W₃₆Si₁₄N₅₀", "amorphous W₃₉Si₂₃N₃₈", "amorphous W₄N", "amorphous W₅₀Si₂₀N₃₀", "amorphous W₆₄B₂₀N₁₆", "amorphous ZrB₂", "amorphous Zr₄₁Si₁₁N₄₈"], "about": "Plane-wave PAW DFT, on paths that a learned potential proposed, in cells of 100 to 120 atoms that learned potentials quenched. The other methods are single points on them, and PBEsol's and RPBE's are scaled to their own volumes. This missed its check. It rests on three loose measurements of Cu's activation energy, with a mark of 25% on average. The last probably includes the energy of solution, and our mean top over the element is 58% under it. We found no value that we could use for amorphous Ta–N, Ta–Si–N, Ti–Si–N, W–N or a carbide. In 32 scored cases in metallic glasses the same barrier was on average 53% off, and too low in all. So these single hops' barriers and rates shouldn't be taken for those of long-range diffusion. No solution energy was checked. Sites differ, so in nitrides and carbides a case's mean solution energy has a standard error of about 0.24 eV (34% of its typical size), and its mean barrier one of 0.23 eV (18%). In other hosts those are 0.16 eV (26%) and 0.18 eV (16%)."}], "members": [{"member": "amorphous Al₆₀Ti₄₀"}, {"member": "amorphous Co₂₀Fe₆₀B₂₀"}, {"member": "amorphous Co₅₀Ta₅₀"}, {"member": "amorphous Co₅₀Ti₅₀"}, {"member": "amorphous Co₅₀Zr₅₀"}, {"member": "amorphous Co₅₅W₄₅"}, {"member": "amorphous Co₆₉W₁₄P₁₇"}, {"member": "amorphous Cu₅₀Ta₅₀", "note": "In 5 of 6 places it took a host atom's site.", "r²SCAN": 1.28, "PBEsol": 1.27, "RPBE": 1.15}, {"member": "amorphous Cu₅₀Zr₅₀", "note": "In 3 of 6 places it took a host atom's site. Its record has doubts on 2 of 6 places.", "r²SCAN": 1.02, "PBEsol": 0.96, "RPBE": 0.89}, {"member": "amorphous Hf₄₁Si₁₁N₄₈", "note": "In 1 of 6 places it took a host atom's site.", "r²SCAN": 1.26, "PBEsol": 1.18, "RPBE": 1.09}, {"member": "amorphous Ir₄₅Ta₅₅", "note": "In 2 of 6 places it took a host atom's site. Its record has doubts on 1 of 6 places.", "r²SCAN": 2.17, "PBEsol": 2.07, "RPBE": 2.0}, {"member": "amorphous MoN", "note": "Its record has doubts on 1 of 6 places.", "r²SCAN": 1.65, "PBEsol": 1.7, "RPBE": 1.41}, {"member": "amorphous Mo₂C", "note": "In 3 of 6 places it took a host atom's site. Its record has doubts on 1 of 6 places.", "r²SCAN": 1.82, "PBEsol": 1.94, "RPBE": 1.75}, {"member": "amorphous Mo₃₆Si₁₈N₄₆"}, {"member": "amorphous NbN", "note": "In 1 of 6 places it took a host atom's site. Its record has doubts on 3 of 6 places.", "r²SCAN": 2.09, "PBEsol": 2.12, "RPBE": 1.98}, {"member": "amorphous Ni₅₀Ta₅₀", "note": "In 6 of 6 places it took a host atom's site.", "r²SCAN": 1.59, "PBEsol": 1.62, "RPBE": 1.46}, {"member": "amorphous Ni₅₀Zr₅₀", "note": "In 4 of 6 places it took a host atom's site.", "PBEsol": 1.46, "RPBE": 1.37}, {"member": "amorphous Ni₅₅W₄₅", "note": "In 6 of 6 places it took a host atom's site. Its record has doubts on 1 of 6 places.", "PBEsol": 1.8, "RPBE": 1.62}, {"member": "amorphous Ni₆₀Nb₄₀", "note": "In 5 of 6 places it took a host atom's site. Its record has doubts on 1 of 6 places.", "r²SCAN": 1.49, "RPBE": 1.41}, {"member": "amorphous Ni₈₀P₂₀"}, {"member": "amorphous Pd₈₀Si₂₀", "note": "In 2 of 6 places it took a host atom's site.", "PBEsol": 1.25, "RPBE": 1.04}, {"member": "amorphous Ru₃₇Ta₃₇N₂₆", "note": "In 1 of 6 places it took a host atom's site.", "r²SCAN": 1.63}, {"member": "amorphous Ru₄₆W₂₈N₂₆", "note": "In 1 of 6 places it took a host atom's site. Its record has doubts on 1 of 6 places.", "r²SCAN": 1.99, "PBEsol": 1.97, "RPBE": 1.86}, {"member": "amorphous Ru₅₀Ta₅₀", "note": "In 3 of 6 places it took a host atom's site. Its record has doubts on 1 of 6 places.", "r²SCAN": 1.22, "PBEsol": 1.25}, {"member": "amorphous Ru₅₀Ti₅₀", "note": "5 of 6 places gave a value. In 3 of 6 places it took a host atom's site. Its record has doubts on 1 of 6 places.", "r²SCAN": 1.22, "RPBE": 1.1}, {"member": "amorphous Ru₅₀Zr₅₀", "note": "In 1 of 6 places it took a host atom's site.", "r²SCAN": 1.0, "PBEsol": 1.02, "RPBE": 0.94}, {"member": "amorphous Ru₇₀Ta₃₀", "note": "In 3 of 6 places it took a host atom's site.", "r²SCAN": 1.9, "PBEsol": 1.97, "RPBE": 1.79}, {"member": "amorphous Ru₇₂B₂₈", "note": "In 4 of 6 places it took a host atom's site.", "r²SCAN": 2.12, "PBEsol": 2.09, "RPBE": 2.0}, {"member": "amorphous Ru₈₀P₂₀", "note": "In 2 of 6 places it took a host atom's site.", "r²SCAN": 1.73, "PBEsol": 1.82, "RPBE": 1.61}, {"member": "amorphous TaB₂", "note": "In 2 of 6 places it took a host atom's site. Its record has doubts on 2 of 6 places.", "PBEsol": 2.22, "RPBE": 2.1}, {"member": "amorphous TaC", "note": "Its record has doubts on 3 of 6 places.", "r²SCAN": 1.63, "PBEsol": 1.72, "RPBE": 1.56}, {"member": "amorphous TaN", "note": "In 1 of 6 places it took a host atom's site. Its record has doubts on 2 of 6 places.", "r²SCAN": 3.24, "PBEsol": 3.14, "RPBE": 2.93}, {"member": "amorphous Ta₂N", "note": "In 2 of 6 places it took a host atom's site. Its record has doubts on 4 of 6 places.", "r²SCAN": 1.8, "PBEsol": 1.86, "RPBE": 1.68}, {"member": "amorphous Ta₃₆Si₁₄N₅₀", "note": "Its record has doubts on 4 of 6 places.", "r²SCAN": 1.63, "PBEsol": 1.63, "RPBE": 1.35}, {"member": "amorphous Ta₃₉Al₁₄N₄₇", "note": "Its record has doubts on 2 of 6 places.", "PBEsol": 1.15, "RPBE": 1.01}, {"member": "amorphous Ta₄N", "note": "In 2 of 6 places it took a host atom's site. Its record has doubts on 1 of 6 places.", "r²SCAN": 2.19, "PBEsol": 2.14, "RPBE": 2.04}, {"member": "amorphous Ta₄N₅", "note": "Its record has doubts on 2 of 6 places.", "r²SCAN": 2.13, "PBEsol": 2.02, "RPBE": 1.91}, {"member": "amorphous Ta₄₀W₃₅Si₂₅", "note": "In 3 of 6 places it took a host atom's site. Its record has doubts on 1 of 6 places.", "PBEsol": 1.3, "RPBE": 1.19}, {"member": "amorphous Ta₅₀C₂₅N₂₅", "note": "In 1 of 6 places it took a host atom's site. Its record has doubts on 2 of 6 places.", "r²SCAN": 1.85, "PBEsol": 1.79, "RPBE": 1.68}, {"member": "amorphous Ta₅₀N₃₂O₁₈", "note": "Its record has doubts on 2 of 6 places.", "PBEsol": 0.93, "RPBE": 0.99}, {"member": "amorphous Ta₅₀Si₂₀N₃₀", "note": "In 3 of 6 places it took a host atom's site. Its record has doubts on 2 of 6 places.", "r²SCAN": 1.75, "PBEsol": 1.8, "RPBE": 1.62}, {"member": "amorphous Ta₇₅Si₂₅", "note": "In 2 of 6 places it took a host atom's site. Its record has doubts on 2 of 6 places.", "r²SCAN": 1.1, "PBEsol": 1.03, "RPBE": 1.01}, {"member": "amorphous TiB₂", "note": "In 3 of 6 places it took a host atom's site. Its record has doubts on 3 of 6 places.", "PBEsol": 2.74, "RPBE": 2.57}, {"member": "amorphous TiN", "note": "In 2 of 4 places it took a host atom's site. Its record has doubts on 2 of 4 places.", "PBEsol": 1.86}, {"member": "amorphous TiSi", "note": "In 1 of 6 places it took a host atom's site. Its record has doubts on 1 of 6 places.", "r²SCAN": 0.98, "PBEsol": 0.99, "RPBE": 0.9}, {"member": "amorphous Ti₃₅Al₁₅N₅₀", "RPBE": 1.47}, {"member": "amorphous Ti₃₅Si₂₂N₄₃"}, {"member": "amorphous Ti₃₇Al₂₇C₃₆", "note": "In 4 of 6 places it took a host atom's site. Its record has doubts on 1 of 6 places.", "r²SCAN": 0.82, "PBEsol": 0.85, "RPBE": 0.77}, {"member": "amorphous Ti₃₈B₂₅N₃₇", "note": "In 1 of 6 places it took a host atom's site.", "PBEsol": 1.51, "RPBE": 1.42}, {"member": "amorphous Ti₄₂C₁₇N₄₁", "note": "Its record has doubts on 1 of 6 places.", "PBEsol": 0.97, "RPBE": 0.98}, {"member": "amorphous Ti₄₂Si₈N₅₀", "note": "Its record has doubts on 2 of 6 places.", "PBEsol": 1.82}, {"member": "amorphous Ti₄₇N₃₃O₂₀", "note": "Its record has doubts on 1 of 6 places.", "r²SCAN": 1.24, "PBEsol": 1.17}, {"member": "amorphous Ti₆₀Ni₄₀"}, {"member": "amorphous VN"}, {"member": "amorphous WN", "note": "Its record has doubts on 3 of 6 places.", "r²SCAN": 1.32, "PBEsol": 1.27, "RPBE": 1.16}, {"member": "amorphous WSi₂", "note": "In 2 of 6 places it took a host atom's site. Its record has doubts on 1 of 6 places.", "RPBE": 1.38}, {"member": "amorphous W₂C", "note": "In 1 of 6 places it took a host atom's site. Its record has doubts on 2 of 6 places.", "PBEsol": 2.28, "RPBE": 2.13}, {"member": "amorphous W₂N", "note": "Its record has doubts on 3 of 6 places.", "r²SCAN": 1.72, "PBEsol": 1.59}, {"member": "amorphous W₃₆Si₁₄N₅₀", "note": "5 of 6 places gave a value.", "r²SCAN": 1.21, "PBEsol": 1.08, "RPBE": 1.03}, {"member": "amorphous W₃₉Si₂₃N₃₈", "note": "Its record has doubts on 2 of 6 places.", "PBEsol": 1.8, "RPBE": 1.71}, {"member": "amorphous W₄N", "note": "Its record has doubts on 1 of 6 places.", "PBEsol": 2.43, "RPBE": 2.33}, {"member": "amorphous W₅₀Si₂₀N₃₀", "note": "In 2 of 6 places it took a host atom's site. Its record has doubts on 2 of 6 places.", "r²SCAN": 1.89, "PBEsol": 1.91}, {"member": "amorphous W₆₄B₂₀N₁₆", "note": "In 2 of 6 places it took a host atom's site. Its record has doubts on 3 of 6 places.", "r²SCAN": 2.22, "RPBE": 2.14}, {"member": "amorphous ZrB₂", "note": "In 2 of 6 places it took a host atom's site.", "r²SCAN": 2.43, "PBEsol": 2.43, "RPBE": 2.31}, {"member": "amorphous Zr₄₁Si₁₁N₄₈", "r²SCAN": 0.93, "PBEsol": 0.91, "RPBE": 0.85}]}, {"quantity": "the mean energy at that hop's top, against the guest's element, in eV", "methods_and_checks": [{"for": ["amorphous Al₆₀Ti₄₀", "amorphous Co₅₀Ta₅₀", "amorphous Co₅₀Ti₅₀", "amorphous Co₅₀Zr₅₀", "amorphous Co₅₅W₄₅", "amorphous Cu₅₀Ta₅₀", "amorphous Cu₅₀Zr₅₀", "amorphous Ir₄₅Ta₅₅", "amorphous Ni₅₀Ta₅₀", "amorphous Ni₅₀Zr₅₀", "amorphous Ni₅₅W₄₅", "amorphous Ni₆₀Nb₄₀", "amorphous Ru₅₀Ta₅₀", "amorphous Ru₅₀Ti₅₀", "amorphous Ru₅₀Zr₅₀", "amorphous Ru₇₀Ta₃₀", "amorphous Ti₆₀Ni₄₀"], "about": "Plane-wave PAW DFT, on paths that a learned potential proposed, in cells of 100 to 120 atoms that learned potentials quenched. The other methods are single points on them, and PBEsol's and RPBE's are scaled to their own volumes. This missed its check. In 16 scored cases in glasses of metals alone, the main method's mean barrier was on average 48% from the measured activation energy of diffusion (Hahn et al., 1987; Dörner and Mehrer, 1991; Sharma et al., 1994; Faupel et al., 2003; Rigoni et al., 2024), and too low in all, where our mark was 20%. So these single hops' barriers and rates shouldn't be taken for those of long-range diffusion. Changes between guests in one glass were off by a mean of 0.18 eV, or 65% of their measured size, and 8 of the 8 over 0.3 eV had the right sign. Ag's mean barrier in CuZr was 32% over a doubtful measurement that we had set aside beforehand. No solution energy was checked. Sites differ, so in nitrides and carbides a case's mean solution energy has a standard error of about 0.24 eV (34% of its typical size), and its mean barrier one of 0.23 eV (18%). In other hosts those are 0.16 eV (26%) and 0.18 eV (16%)."}, {"for": ["amorphous Co₂₀Fe₆₀B₂₀", "amorphous Co₆₉W₁₄P₁₇", "amorphous Ni₈₀P₂₀", "amorphous Pd₈₀Si₂₀", "amorphous Ru₇₂B₂₈", "amorphous Ru₈₀P₂₀"], "about": "Plane-wave PAW DFT, on paths that a learned potential proposed, in cells of 100 to 120 atoms that learned potentials quenched. The other methods are single points on them, and PBEsol's and RPBE's are scaled to their own volumes. This missed its check. In 16 scored cases in Pd–Cu–Si and Fe–Ni–B glasses, the main method's mean barrier was on average 58% from the measured activation energy of diffusion (as tabulated by Faupel et al., Rev. Mod. Phys., 2003), and too low in all, where our mark was 25%. So these single hops' barriers and rates shouldn't be taken for those of long-range diffusion. Changes between guests in one glass were off by a mean of 0.84 eV, or 95% of their measured size, and 29 of the 45 over 0.3 eV had the right sign. No solution energy was checked. Sites differ, so in nitrides and carbides a case's mean solution energy has a standard error of about 0.24 eV (34% of its typical size), and its mean barrier one of 0.23 eV (18%). In other hosts those are 0.16 eV (26%) and 0.18 eV (16%)."}, {"for": ["amorphous Hf₄₁Si₁₁N₄₈", "amorphous MoN", "amorphous Mo₂C", "amorphous Mo₃₆Si₁₈N₄₆", "amorphous NbN", "amorphous Ru₃₇Ta₃₇N₂₆", "amorphous Ru₄₆W₂₈N₂₆", "amorphous TaB₂", "amorphous TaC", "amorphous TaN", "amorphous Ta₂N", "amorphous Ta₃₆Si₁₄N₅₀", "amorphous Ta₃₉Al₁₄N₄₇", "amorphous Ta₄N", "amorphous Ta₄N₅", "amorphous Ta₄₀W₃₅Si₂₅", "amorphous Ta₅₀C₂₅N₂₅", "amorphous Ta₅₀N₃₂O₁₈", "amorphous Ta₅₀Si₂₀N₃₀", "amorphous Ta₇₅Si₂₅", "amorphous TiB₂", "amorphous TiN", "amorphous TiSi", "amorphous Ti₃₅Al₁₅N₅₀", "amorphous Ti₃₅Si₂₂N₄₃", "amorphous Ti₃₇Al₂₇C₃₆", "amorphous Ti₃₈B₂₅N₃₇", "amorphous Ti₄₂C₁₇N₄₁", "amorphous Ti₄₂Si₈N₅₀", "amorphous Ti₄₇N₃₃O₂₀", "amorphous VN", "amorphous WN", "amorphous WSi₂", "amorphous W₂C", "amorphous W₂N", "amorphous W₃₆Si₁₄N₅₀", "amorphous W₃₉Si₂₃N₃₈", "amorphous W₄N", "amorphous W₅₀Si₂₀N₃₀", "amorphous W₆₄B₂₀N₁₆", "amorphous ZrB₂", "amorphous Zr₄₁Si₁₁N₄₈"], "about": "Plane-wave PAW DFT, on paths that a learned potential proposed, in cells of 100 to 120 atoms that learned potentials quenched. The other methods are single points on them, and PBEsol's and RPBE's are scaled to their own volumes. This missed its check. It rests on three loose measurements of Cu's activation energy, with a mark of 25% on average. The last probably includes the energy of solution, and our mean top over the element is 58% under it. We found no value that we could use for amorphous Ta–N, Ta–Si–N, Ti–Si–N, W–N or a carbide. In 32 scored cases in metallic glasses the same barrier was on average 53% off, and too low in all. So these single hops' barriers and rates shouldn't be taken for those of long-range diffusion. No solution energy was checked. Sites differ, so in nitrides and carbides a case's mean solution energy has a standard error of about 0.24 eV (34% of its typical size), and its mean barrier one of 0.23 eV (18%). In other hosts those are 0.16 eV (26%) and 0.18 eV (16%)."}], "members": [{"member": "amorphous Al₆₀Ti₄₀"}, {"member": "amorphous Co₂₀Fe₆₀B₂₀"}, {"member": "amorphous Co₅₀Ta₅₀"}, {"member": "amorphous Co₅₀Ti₅₀"}, {"member": "amorphous Co₅₀Zr₅₀"}, {"member": "amorphous Co₅₅W₄₅"}, {"member": "amorphous Co₆₉W₁₄P₁₇"}, {"member": "amorphous Cu₅₀Ta₅₀", "note": "In 5 of 6 places it took a host atom's site.", "r²SCAN": 2.39, "PBEsol": 2.27, "RPBE": 2.24}, {"member": "amorphous Cu₅₀Zr₅₀", "note": "In 3 of 6 places it took a host atom's site. Its record has doubts on 2 of 6 places.", "RPBE": 1.41}, {"member": "amorphous Hf₄₁Si₁₁N₄₈", "note": "In 1 of 6 places it took a host atom's site.", "r²SCAN": 2.34, "PBEsol": 1.98}, {"member": "amorphous Ir₄₅Ta₅₅", "note": "In 2 of 6 places it took a host atom's site. Its record has doubts on 1 of 6 places.", "r²SCAN": 3.44, "PBEsol": 3.05, "RPBE": 3.19}, {"member": "amorphous MoN", "note": "Its record has doubts on 1 of 6 places.", "r²SCAN": 3.14, "PBEsol": 2.86, "RPBE": 3.14}, {"member": "amorphous Mo₂C", "note": "In 3 of 6 places it took a host atom's site. Its record has doubts on 1 of 6 places.", "r²SCAN": 4.1, "PBEsol": 4.01, "RPBE": 4.05}, {"member": "amorphous Mo₃₆Si₁₈N₄₆"}, {"member": "amorphous NbN", "note": "In 1 of 6 places it took a host atom's site. Its record has doubts on 3 of 6 places.", "r²SCAN": 3.64, "PBEsol": 3.32, "RPBE": 3.65}, {"member": "amorphous Ni₅₀Ta₅₀", "note": "In 6 of 6 places it took a host atom's site.", "r²SCAN": 3.23, "PBEsol": 3.06, "RPBE": 3.0}, {"member": "amorphous Ni₅₀Zr₅₀", "note": "In 4 of 6 places it took a host atom's site.", "RPBE": 1.77}, {"member": "amorphous Ni₅₅W₄₅", "note": "In 6 of 6 places it took a host atom's site. Its record has doubts on 1 of 6 places.", "r²SCAN": 3.32, "PBEsol": 3.18, "RPBE": 3.16}, {"member": "amorphous Ni₆₀Nb₄₀", "note": "In 5 of 6 places it took a host atom's site. Its record has doubts on 1 of 6 places.", "r²SCAN": 2.94, "PBEsol": 2.87, "RPBE": 2.77}, {"member": "amorphous Ni₈₀P₂₀"}, {"member": "amorphous Pd₈₀Si₂₀", "note": "In 2 of 6 places it took a host atom's site.", "r²SCAN": 1.68}, {"member": "amorphous Ru₃₇Ta₃₇N₂₆", "note": "In 1 of 6 places it took a host atom's site.", "r²SCAN": 3.99, "PBEsol": 3.59, "RPBE": 3.84}, {"member": "amorphous Ru₄₆W₂₈N₂₆", "note": "In 1 of 6 places it took a host atom's site. Its record has doubts on 1 of 6 places.", "r²SCAN": 3.22, "PBEsol": 3.01, "RPBE": 3.16}, {"member": "amorphous Ru₅₀Ta₅₀", "note": "In 3 of 6 places it took a host atom's site. Its record has doubts on 1 of 6 places.", "r²SCAN": 2.79, "PBEsol": 2.63, "RPBE": 2.63}, {"member": "amorphous Ru₅₀Ti₅₀", "note": "5 of 6 places gave a value. In 3 of 6 places it took a host atom's site. Its record has doubts on 1 of 6 places.", "r²SCAN": 2.34, "PBEsol": 2.12, "RPBE": 2.13}, {"member": "amorphous Ru₅₀Zr₅₀", "note": "In 1 of 6 places it took a host atom's site.", "r²SCAN": 1.53}, {"member": "amorphous Ru₇₀Ta₃₀", "note": "In 3 of 6 places it took a host atom's site.", "r²SCAN": 3.26, "PBEsol": 3.12, "RPBE": 3.08}, {"member": "amorphous Ru₇₂B₂₈", "note": "In 4 of 6 places it took a host atom's site.", "r²SCAN": 4.41, "PBEsol": 4.31, "RPBE": 4.23}, {"member": "amorphous Ru₈₀P₂₀", "note": "In 2 of 6 places it took a host atom's site.", "r²SCAN": 3.58, "PBEsol": 3.46, "RPBE": 3.36}, {"member": "amorphous TaB₂", "note": "In 2 of 6 places it took a host atom's site. Its record has doubts on 2 of 6 places.", "r²SCAN": 5.27, "PBEsol": 4.79, "RPBE": 4.99}, {"member": "amorphous TaC", "note": "Its record has doubts on 3 of 6 places.", "r²SCAN": 2.71, "PBEsol": 2.31, "RPBE": 2.65}, {"member": "amorphous TaN", "note": "In 1 of 6 places it took a host atom's site. Its record has doubts on 2 of 6 places.", "r²SCAN": 4.85, "PBEsol": 4.51, "RPBE": 4.62}, {"member": "amorphous Ta₂N", "note": "In 2 of 6 places it took a host atom's site. Its record has doubts on 4 of 6 places.", "r²SCAN": 3.1, "PBEsol": 2.82, "RPBE": 2.95}, {"member": "amorphous Ta₃₆Si₁₄N₅₀", "note": "Its record has doubts on 4 of 6 places.", "r²SCAN": 3.23, "PBEsol": 2.95, "RPBE": 3.07}, {"member": "amorphous Ta₃₉Al₁₄N₄₇", "note": "Its record has doubts on 2 of 6 places.", "r²SCAN": 3.6, "PBEsol": 3.16, "RPBE": 3.34}, {"member": "amorphous Ta₄N", "note": "In 2 of 6 places it took a host atom's site. Its record has doubts on 1 of 6 places.", "r²SCAN": 2.82, "RPBE": 2.73}, {"member": "amorphous Ta₄N₅", "note": "Its record has doubts on 2 of 6 places.", "r²SCAN": 3.45, "PBEsol": 3.08, "RPBE": 3.39}, {"member": "amorphous Ta₄₀W₃₅Si₂₅", "note": "In 3 of 6 places it took a host atom's site. Its record has doubts on 1 of 6 places.", "r²SCAN": 3.16, "PBEsol": 2.91, "RPBE": 3.03}, {"member": "amorphous Ta₅₀C₂₅N₂₅", "note": "In 1 of 6 places it took a host atom's site. Its record has doubts on 2 of 6 places.", "r²SCAN": 3.59, "PBEsol": 3.2, "RPBE": 3.43}, {"member": "amorphous Ta₅₀N₃₂O₁₈", "note": "Its record has doubts on 2 of 6 places.", "r²SCAN": 2.88, "PBEsol": 2.7, "RPBE": 3.13}, {"member": "amorphous Ta₅₀Si₂₀N₃₀", "note": "In 3 of 6 places it took a host atom's site. Its record has doubts on 2 of 6 places.", "r²SCAN": 3.0, "PBEsol": 2.82, "RPBE": 2.87}, {"member": "amorphous Ta₇₅Si₂₅", "note": "In 2 of 6 places it took a host atom's site. Its record has doubts on 2 of 6 places.", "r²SCAN": 3.5, "PBEsol": 3.19, "RPBE": 3.29}, {"member": "amorphous TiB₂", "note": "In 3 of 6 places it took a host atom's site. Its record has doubts on 3 of 6 places.", "r²SCAN": 4.02, "PBEsol": 3.77, "RPBE": 3.89}, {"member": "amorphous TiN", "note": "In 2 of 4 places it took a host atom's site. Its record has doubts on 2 of 4 places.", "r²SCAN": 3.86, "PBEsol": 3.57, "RPBE": 3.66}, {"member": "amorphous TiSi", "note": "In 1 of 6 places it took a host atom's site. Its record has doubts on 1 of 6 places.", "r²SCAN": 2.22, "PBEsol": 2.07, "RPBE": 2.09}, {"member": "amorphous Ti₃₅Al₁₅N₅₀", "r²SCAN": 3.47, "PBEsol": 3.07, "RPBE": 3.36}, {"member": "amorphous Ti₃₅Si₂₂N₄₃"}, {"member": "amorphous Ti₃₇Al₂₇C₃₆", "note": "In 4 of 6 places it took a host atom's site. Its record has doubts on 1 of 6 places.", "r²SCAN": 1.71, "RPBE": 1.62}, {"member": "amorphous Ti₃₈B₂₅N₃₇", "note": "In 1 of 6 places it took a host atom's site.", "r²SCAN": 3.21, "PBEsol": 2.71, "RPBE": 3.14}, {"member": "amorphous Ti₄₂C₁₇N₄₁", "note": "Its record has doubts on 1 of 6 places.", "PBEsol": 2.22, "RPBE": 2.65}, {"member": "amorphous Ti₄₂Si₈N₅₀", "note": "Its record has doubts on 2 of 6 places.", "r²SCAN": 2.94, "RPBE": 2.96}, {"member": "amorphous Ti₄₇N₃₃O₂₀", "note": "Its record has doubts on 1 of 6 places.", "r²SCAN": 3.71, "PBEsol": 3.4, "RPBE": 3.7}, {"member": "amorphous Ti₆₀Ni₄₀"}, {"member": "amorphous VN"}, {"member": "amorphous WN", "note": "Its record has doubts on 3 of 6 places.", "r²SCAN": 3.19, "PBEsol": 2.84, "RPBE": 3.21}, {"member": "amorphous WSi₂", "note": "In 2 of 6 places it took a host atom's site. Its record has doubts on 1 of 6 places.", "r²SCAN": 2.28, "PBEsol": 2.02, "RPBE": 2.11}, {"member": "amorphous W₂C", "note": "In 1 of 6 places it took a host atom's site. Its record has doubts on 2 of 6 places.", "r²SCAN": 4.79, "PBEsol": 4.53, "RPBE": 4.65}, {"member": "amorphous W₂N", "note": "Its record has doubts on 3 of 6 places.", "r²SCAN": 2.94, "PBEsol": 2.59, "RPBE": 2.86}, {"member": "amorphous W₃₆Si₁₄N₅₀", "note": "5 of 6 places gave a value.", "r²SCAN": 2.35, "PBEsol": 2.14, "RPBE": 2.44}, {"member": "amorphous W₃₉Si₂₃N₃₈", "note": "Its record has doubts on 2 of 6 places.", "PBEsol": 2.22, "RPBE": 2.57}, {"member": "amorphous W₄N", "note": "Its record has doubts on 1 of 6 places.", "r²SCAN": 4.36, "PBEsol": 4.02, "RPBE": 4.17}, {"member": "amorphous W₅₀Si₂₀N₃₀"}, {"member": "amorphous W₆₄B₂₀N₁₆", "note": "In 2 of 6 places it took a host atom's site. Its record has doubts on 3 of 6 places.", "r²SCAN": 4.26, "PBEsol": 4.04, "RPBE": 4.12}, {"member": "amorphous ZrB₂", "note": "In 2 of 6 places it took a host atom's site.", "r²SCAN": 3.7, "PBEsol": 3.46, "RPBE": 3.57}, {"member": "amorphous Zr₄₁Si₁₁N₄₈", "r²SCAN": 2.11, "PBEsol": 1.78, "RPBE": 2.1}]}]}